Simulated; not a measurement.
{"formula": "Ag5PSe6", "space_group": "C2/m", "property": "plasma frequency and Fermi velocity", "method": {"name": "r²SCAN", "program": "The DFT code and BoltzTraP2 26.3.1", "known_error": "In our tests on 28 metals, its plasma frequencies missed the measured ones by 13% in the median and were mostly too high, most of all in the magnets Fe and FeSn, at 1.7 and 2.6 times the measured."}, "notes": ["BoltzTraP2 interpolated the bands from 1910 irreducible k-points. The sums over the Fermi surface are at 300 K, without spin–orbit coupling. The plasma frequency is Drude's, unscreened. All electrons are taken to have one mean free path λ, which isn't calculated. Correlations that make electrons heavier are left out."], "structure": {"cell": {"a": 6.874, "b": 11.525, "c": 6.722, "beta": 111.46}, "sites": [["Ag", "2a", 0, 0, 0], ["Ag", "4g", 0, 0.3432, 0], ["Ag", "4h", 0, 0.1728, 0.5], ["P", "2d", 0, 0.5, 0.5], ["Se", "4i", 0.2515, 0, 0.7009], ["Se", "8j", 0.2168, 0.3452, 0.7523]], "relaxed_in": "r²SCAN", "starting_structure": "a calculated one from the Alexandria database"}, "values": {"plasma_frequency_eV": 2.69, "rms_fermi_velocity_1e5_m_per_s": 3.68, "resistivity_times_mean_free_path_1e-16_ohm_m2": 26.5, "lowest_plasma_frequency_eV": 2.36, "highest_plasma_frequency_eV": 3.01, "resistivity_times_mean_free_path_along_best_axis_1e-16_ohm_m2": 21.5, "resistivity_times_mean_free_path_along_worst_axis_1e-16_ohm_m2": 32.7}, "ground_state": {"method": "r²SCAN", "program": "dft", "energy_above_hull_meV_per_atom": 100, "magnetic_order": "none"}, "notes_on_the_results": {"notes": ["The plasma frequency is 3.01 eV at 4° from [101], 2.66 along b and 2.36 at 6° from [10−1], with a root mean square of 2.69. On their own k-mesh, these sums have 0.42 states per eV and atom at the Fermi level.", "The resistivity times λ is 21.5 × 10⁻¹⁶ Ω m² at 5° from [101], 27.5 along b and 32.7 at 7° from [10−1], with a harmonic mean of 26.5."]}, "run_times": {"this_property": ["r²SCAN single point with band energies, 8 runs (12 atoms, 192 k-points): from 19 s (bands at 654 k-points) to 83 s (bands at 955 k-points) on 16 vCPUs, summing to 5.4 min.", "BoltzTraP2, band interpolation and Boltzmann transport, 4 runs (12 atoms, 4 bands): from 3 s (94 irreducible k-points) to 22 s (1,910 irreducible k-points) on 4 vCPUs (AMD EPYC), summing to 34 s.", "Together these used 89 vCPU-minutes."]}}